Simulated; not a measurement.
{"formula": "Ca6SiBi2", "space_group": "P-62m", "property": "plasma frequency and Fermi velocity", "method": {"name": "r²SCAN+rVV10", "program": "The DFT code and BoltzTraP2 26.3.1", "known_error": "In our tests on 28 metals, its plasma frequencies missed the measured ones by 13% in the median and were mostly too high, most of all in the magnets Fe and FeSn, at 1.7 and 2.6 times the measured."}, "notes": ["BoltzTraP2 interpolated the bands from 80 irreducible k-points. The sums over the Fermi surface are at 300 K, without spin–orbit coupling. The plasma frequency is Drude's, unscreened. All electrons are taken to have one mean free path λ, which isn't calculated. Correlations that make electrons heavier are left out.", "These are the figures of the magnetic order that is given, and can change much with that order."], "caution": "The crystal's structure or ground state is in some doubt; see the notes after the results.", "values": {"plasma_frequency_eV": 1.59, "rms_fermi_velocity_1e5_m_per_s": 2.39, "resistivity_times_mean_free_path_1e-16_ohm_m2": 50.4, "lowest_plasma_frequency_eV": 1.55, "highest_plasma_frequency_eV": 1.66, "resistivity_times_mean_free_path_along_best_axis_1e-16_ohm_m2": 47.3, "resistivity_times_mean_free_path_along_worst_axis_1e-16_ohm_m2": 52.1, "spin_polarisation_of_current_percent": 100}, "structure": {"cell": {"a": 8.328, "c": 4.605}, "sites": [["Ca", "3f", 0.3975, 0, 0], ["Ca", "3g", 0.7531, 0, 0.5], ["Si", "1a", 0, 0, 0], ["Bi", "2d", "1/3", "2/3", 0.5]], "relaxed_in": "r²SCAN+rVV10", "starting_structure": "a calculated one from the Alexandria database"}, "ground_state": {"method": "r²SCAN+rVV10", "program": "dft", "energy_above_hull_meV_per_atom": 57, "magnetic_order": "ferromagnetic", "kind_of_order_is_decided_in_this_method": false}, "notes_on_the_results": {"notes": ["The plasma frequency is 1.55 eV in the ab plane and 1.66 along c, with a root mean square of 1.59.", "The resistivity times λ is 52.1 × 10⁻¹⁶ Ω m² in the ab plane and 47.3 along c, with a harmonic mean of 50.4.", "The mean plasma frequency is 1.59 eV for the majority spin and 0.01 eV for the minority spin, which add in squares. In these sums the two spins have 0.52 and 0.00 states per eV and atom. With one relaxation time, the current's spin polarisation is 100%, in favour of the majority spin.", "The remaining notes are on the crystal's structure and ground state.", "DFT often gives a metal weak moments that the real one lacks, so this one's may not be real."]}, "run_times": {"this_property": ["r²SCAN+rVV10 single point with band energies, 3 runs (9 atoms, 396 k-points, spin-polarised): from 20 s (bands at 42 k-points) to 47 s (bands at 320 k-points) on 16 vCPUs (AMD EPYC), summing to 96 s.", "BoltzTraP2, band interpolation and Boltzmann transport, 2 runs (9 atoms, 7 bands): 3 s (42 irreducible k-points) and 3 s (80 irreducible k-points) on 4 vCPUs (AMD EPYC).", "Together these used 26 vCPU-minutes."]}}